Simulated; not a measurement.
{"formula": "La2O2(O2)", "space_group": "C2/m", "property": "Seebeck coefficient against doping and temperature", "of": {"carriers": "holes"}, "method": {"name": "Boltzmann equation at a constant relaxation time, on r²SCAN's bands with spin–orbit coupling", "program": "The DFT code and BoltzTraP2 26.3.1"}, "notes": ["BoltzTraP2 interpolated the bands from 380 k-points that symmetry leaves distinct, and misses further points near the edges by about 1 meV.", "Each mass is that of one parabolic band with as many holes and the same conductivity or Seebeck coefficient.", "The values without an axis are for grains of all orientations side by side. In so low a symmetry the axes are the conductivity's principal ones, which are found anew at each doping and temperature.", "While one sign of carrier conducts, the coefficient depends on how the relaxation time changes with energy, and not on its length. The second set of values has scattering in proportion to the density of states, which in doped crystals missed measurements by more, nearly always falling short, and sometimes had the wrong sign.", "Doping only moves the Fermi level in the static crystal's bands, which is crude at 10²¹ per cm³. Phonon drag and polarons are left out, and whether the crystal can be so doped or so heated isn't calculated.", "The remaining notes are on the crystal's structure and ground state.", "The gap in r²SCAN is typically 20 to 30% too narrow, by our tests."], "caution": "Some of these results are doubtful; see the notes after them.", "structure": {"cell": {"a": 6.811, "b": 4.126, "c": 6.684, "beta": 97.84}, "sites": [["La", "4i", 0.2009, 0, 0.2312], ["O", "4i", 0.1533, 0, 0.8614], ["O", "4i", 0.4271, 0, 0.5728]], "relaxed_in": "r²SCAN", "starting_structure": "a calculated one from the Open Quantum Materials Database"}, "values": {"net_doping_per_cm3": [1e+18, 1e+19, 1e+20, 1e+21], "seebeck_coefficient_microvolt_per_K": {"300 K": [735, 537, 343, 170], "600 K": [830, 632, 434, 240], "900 K": [868, 670, 472, 274]}, "seebeck_coefficient_with_scattering_by_density_of_states_microvolt_per_K": {"300 K": [636, 438, 245, 84], "600 K": [764, 565, 369, 185], "900 K": [834, 636, 439, 248]}, "seebeck_coefficient_by_axis_microvolt_per_K": {"best conducting": {"300 K": [716, 518, 362, 186], "600 K": [834, 636, 438, 241], "900 K": [860, 662, 463, 264]}, "second": {"300 K": [754, 556, 323, 151], "600 K": [818, 620, 422, 230], "900 K": [863, 665, 467, 271]}, "third": {"300 K": [738, 541, 346, 176], "600 K": [853, 654, 457, 265], "900 K": [908, 709, 511, 316]}}, "conductivity_over_relaxation_time_1e18_per_ohm_m_s": {"300 K": [0.0079, 0.079, 0.77, 6.8], "600 K": [0.0053, 0.053, 0.53, 4.9], "900 K": [0.0042, 0.042, 0.41, 4.0]}, "conductivity_over_relaxation_time_by_axis_1e18_per_ohm_m_s": {"best conducting": {"300 K": [0.011, 0.11, 1.0, 9.7], "600 K": [0.0077, 0.077, 0.77, 7.3], "900 K": [0.006, 0.06, 0.6, 5.7]}, "second": {"300 K": [0.01, 0.1, 1.0, 8.3], "600 K": [0.0061, 0.061, 0.61, 5.6], "900 K": [0.0046, 0.046, 0.46, 4.4]}, "third": {"300 K": [0.0028, 0.028, 0.27, 2.4], "600 K": [0.002, 0.02, 0.2, 1.9], "900 K": [0.0018, 0.018, 0.18, 1.8]}}, "fermi_level_below_the_valence_band_top_eV": {"300 K": [-0.15, -0.09, -0.03, 0.04], "600 K": [-0.38, -0.26, -0.14, -0.01], "900 K": [-0.62, -0.45, -0.27, -0.08]}, "conductivity_mass_in_electron_masses": {"300 K": [3.6, 3.6, 3.6, 4.2], "600 K": [5.3, 5.3, 5.4, 5.7], "900 K": [6.8, 6.8, 6.8, 7.1]}, "seebeck_mass_in_electron_masses": {"300 K": [6.5, 6.5, 6.6, 7.4], "600 K": [6.8, 6.8, 6.8, 6.7], "900 K": [6.1, 6.1, 6.1, 6.0]}, "highest_power_factor_over_relaxation_time_1e10_W_per_m_K2_s": {"300 K": 20, "600 K": 28, "900 K": 30}, "doping_at_that_power_factor_per_cm3": {"300 K": 1e+21, "600 K": 1e+21, "900 K": 1e+21}, "seebeck_coefficient_at_that_power_factor_microvolt_per_K": {"300 K": 170, "600 K": 240, "900 K": 274}, "gap_of_these_bands_eV": 3.96}, "ground_state": {"method": "r²SCAN", "program": "dft", "energy_above_hull_meV_per_atom": 0, "magnetic_order": "none"}, "notes_on_the_results": {"notes": ["The bands have a gap of 3.96 eV, against a gap of 3.96 eV without spin–orbit coupling. r²SCAN puts empty f bands too low and filled ones too high, so these results would be unreliable if the narrow f bands of La lay near a band edge, which this calculation doesn't tell.", "Within 0.3 eV of their top, the valence bands have maxima at a point near k = (0.7, 0, 0.38) (2 valleys), at a point near k = (0, 0.59, 0) (2 valleys, 0.05 eV lower) and at the zone-boundary point k = (1, 0, −0.5) (one valley, 0.16 eV lower). Here k is in the reciprocal axes of the conventional cell. Valleys with a barrier of under 15 meV between them count as one.", "The highest power factor is sought among the dopings of 10¹⁷ to 10²¹ per cm³ that give the coefficient the carriers' own sign, and leave the Fermi level within 0.5 eV of the gap. At 300, 600 and 900 K it is still rising at one of those limits."], "on_the_method": {"known_error": "In our only tests with gaps over 1 eV in r²SCAN, on three oxides and TiCoSb, whose gaps reach 2.2 eV, it fell short of all 14 measured coefficients, typically by a third."}}, "run_times": {"this_property": ["r²SCAN+SOC single point with band energies, 2 runs (6 atoms, 108 k-points): 8 s (bands at 124 k-points) and 16 s (bands at 296 k-points) on 16 vCPUs (AMD EPYC).", "BoltzTraP2, band interpolation and Boltzmann transport (6 atoms, 8 bands, 380 irreducible k-points): 7 s on 4 vCPUs (Intel Xeon).", "BoltzTraP2, band interpolation and search for valleys (6 atoms, 8 bands, 380 irreducible k-points): 3 s on 4 vCPUs (Intel Xeon).", "Together these used 7.1 vCPU-minutes."]}}